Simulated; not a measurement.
{"formula": "BaCu2GeSeS3", "space_group": "P1", "property": "large polarons", "method": {"name": "r²SCAN, by Fröhlich's model and Feynman's solution of it, from the band masses, the Born charges and the vibrations at Γ", "program": "dft", "known_error": "In our tests on six simple semiconductors and halides, the electrons' coupling lay within 20% of the value that follows from measurements in five (listed by Devreese, arXiv:cond-mat/0004497) and was half of it in CuCl (whose measured phonon we took from memory), and holes, edges of d or f bands and compounds of Pb, Bi or Po weren't tested."}, "notes": ["Spin–orbit coupling is left out. Where an edge is made of the levels of Se, other than s levels, it can change that carrier's mass severalfold, and the other values change with the mass.", "Masses are in electron masses, at the polar phonons' energy from each band edge, and α is the Fröhlich coupling. The model leaves out short-range forces, which can trap a carrier whatever its α.", "Here k is in the reciprocal vectors of the cell that is given.", "The remaining notes are on the crystal's structure and ground state.", "r²SCAN puts Cu's and Ag's filled d levels too high, so such a compound's gap is typically 0.6 to 1.1 eV too narrow, and can close."], "caution": "Some of these results are doubtful; see the notes after them.", "values": {"electron_frohlich_coupling": null, "electron_polaron_binding_meV": null, "electron_polaron_mass_m_e": null, "hole_frohlich_coupling": null, "hole_polaron_binding_meV": null, "hole_polaron_mass_m_e": null, "mean_longitudinal_polar_phonon_meV": null}, "structure": {"cell": {"a": 6.283, "b": 6.287, "c": 6.332, "alpha": 60.86, "beta": 80.69, "gamma": 61.14}, "sites": [["Ba", "1a", 0, 0, 0], ["Cu", "1a", 0.3333, 0.4901, 0.6599], ["Cu", "1a", 0.6691, 0.4962, 0.3522], ["Ge", "1a", 0.5043, 0.9819, 0.513], ["Se", "1a", 0.4884, 0.3818, 0.1643], ["S", "1a", 0.1747, 0.9377, 0.5024], ["S", "1a", 0.5076, 0.0394, 0.8345], ["S", "1a", 0.8398, 0.6135, 0.5195]], "relaxed_in": "r²SCAN", "starting_structure": "a calculated one from the Open Quantum Materials Database"}, "ground_state": {"method": "r²SCAN", "program": "dft", "energy_above_hull_meV_per_atom": 49, "magnetic_order": "none"}, "notes_on_the_results": {"notes": ["A polar vibration is so soft that the coupling depends on small errors in the forces. The lowest polar one lies at 19 cm⁻¹, and its kinetic energy is 84% Cu. Adding (2.5 meV)² to the square of each vibration's energy changes the coupling by more than our limit of 8%.", "ε∞ is 6.17 and ε₀ is too large to be sure of, and 1/ε∞ − 1/ε₀, as a mean over directions, is 0.0956. The longitudinal polar modes that screen most lie between 3 and 47 meV. One mean stands for them only roughly. Of all this, only ε∞ counts as a value.", "Electrons, at the zone-boundary point k = (0.5, 0, −0.5): the conductivity mass is 0.44, and α uses ⟨√m⟩² = 0.45. Summed over the polar modes, α is 2.40, and with a mean phonon of 12 meV the length √(ħ/2mω) is 26.3 Å. The polaron is bound by 30.4 meV, and its mass is 0.72. None of these numbers for the electrons counts as a value, since they rest on that soft vibration.", "Holes, at the zone-boundary point k = (0.5, 0, −0.5): the conductivity mass is 0.65, and α uses ⟨√m⟩² = 0.67. Summed over the polar modes, α is 2.97, and with a mean phonon of 12 meV the length √(ħ/2mω) is 21.7 Å. The polaron is bound by 37.0 meV, and its mass is 1.2. None of these numbers for the holes counts as a value, since they rest on that soft vibration.", "The lowest vibration at Γ, at 19 cm⁻¹, is too near zero to tell whether the crystal would distort.", "In this method a strain lowers the structure's energy, so it is mechanically unstable, and these values are for it undistorted.", "With so narrow a calculated gap, ε∞ and a light band's mass can be far off, and the polarons' values with them."]}, "run_times": {"this_property": ["r²SCAN DFPT Γ-point phonons, permittivity and Born charges with their ground state (8 atoms, 6×6×6 k-mesh, further k-points of its own for the field's response): 2.3 min on 16 vCPUs (AMD EPYC).", "r²SCAN DFPT Γ-point phonons with their ground state (8 atoms, 960 k-points): 3.4 min on 16 vCPUs (AMD EPYC).", "r²SCAN single point with band energies (8 atoms, 5×5×5 k-mesh, bands at 189 k-points): 27 s on 16 vCPUs (Intel Xeon).", "Together these used 98 vCPU-minutes."]}}